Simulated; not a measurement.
{"formula": "Na8GeAs4", "space_group": "Fd-3m", "property": "point defect", "of": {"defect": "Na on Ge's site"}, "method": {"name": "r²SCAN supercell at one k-point, searched from several starting structures in PBEsol, corrected for its size, and set against HSE06's band edges", "program": "VASP 6.6.1, with our DFT code for the band edges and the permittivity, and pydefect 0.10.1 for the correction"}, "notes": ["Charges from +1 to −3 were calculated, in a supercell of 52 atoms whose images lie 9.7 Å apart. There, at one mean-value k-point, away from Γ, VASP relaxed 13 defect structures with PBEsol, and then, with r²SCAN, the best at each charge that the defect held. A relaxation stops, often at its first step in the second functional, once it is predicted to gain under 4 meV more in the first or 8 meV in the second, and that gain is counted. One that runs out of steps may have up to 50 meV left. The size correction (after Kumagai and Oba) uses a static permittivity of 10.3, from our DFT code's perturbation theory with r²SCAN. That functional gives this crystal a direct gap of only 0.44 eV, so the permittivity is a rough one, from a coarse k-mesh that avoids the points of high symmetry.", "Each charge's spin was chosen at a k-point that splits degenerate levels, and in PBEsol unless another came close there, so a higher one may be the true one. Only the nearest neighbours are listed, so longer bonds may be left out."], "caution": "Some of these results are doubtful; see the notes after them.", "structure": {"origin_choice": 2, "cell": {"a": 13.732}, "sites": [["Na", "16c", 0, 0, 0], ["Na", "48f", 0.3986, 0.125, 0.125], ["Ge", "8a", 0.125, 0.125, 0.125], ["As", "32e", 0.2304, 0.2304, 0.2304]], "relaxed_in": "r²SCAN", "starting_structure": "a guess, made by putting other elements into another crystal's structure, and relaxing or resizing it with learned potentials"}, "values": {"stable_charges": null, "transition_levels": null, "formation_energy_with_fermi_level_at_valence_band_top_eV": null, "formation_energy_with_fermi_level_in_mid_gap_eV": null}, "ground_state": {"method": "r²SCAN", "program": "our DFT code", "energy_above_hull_meV_per_atom": 0, "magnetic_order": "none"}, "notes_on_the_results": {"notes": ["The band edges are HSE06's, by our DFT code, 0.7 eV apart. Aligned by the mean electrostatic potential, HSE06's valence-band top lies 0.22 eV below r²SCAN's, and its conduction-band bottom 0.08 eV above r²SCAN's, whose gap is 0.40 eV with the supercell's settings. Unless it is said below, a deep level stays put while those edges move, so its depth changes by that edge's shift.", "The defect's levels aren't settled, since at a charge of +1 the whole cell rearranged. Started from the same rearrangement, the perfect supercell gains nothing that matters in PBEsol, so the rearrangement is the defect's own, and reaches too far for this cell.", "The study goes on without counting those runs of the defect, so none of the numbers below is settled. As the Fermi level rises through the gap, the defect's charge goes from 0 to −1. (0/−1) lies 0.38 eV above the valence-band top and 0.33 eV below the conduction-band bottom.", "At a charge of −1, with two unpaired electrons and 75% of the atoms' spin on three As, it has 4 As at 2.78 Å and 4 Na at 2.92 to 3.03 Å, where Ge had 4 As at 2.51 Å and 4 Na at 2.97 Å. At a charge of 0, with one unpaired electron and 81% of the atoms' spin on four As, it has 4 As at 2.77 Å and 4 Na at 2.89 to 3.07 Å, where Ge had 4 As at 2.51 Å and 4 Na at 2.97 Å.", "Formation energy, not settled: 2.13 eV with the Fermi level in mid-gap (2.13 eV at the valence-band top and 1.80 eV at the conduction-band bottom), under the conditions of growth that favour the defect most, with chemical potentials, counted from the elements at 0 K, of −0.58 eV for Na and −0.62 eV for Ge, in equilibrium with solid Na₃As from the Materials Project and solid Na₅As₄ from the Materials Project. Under the conditions that favour it least, it costs 0.65 eV more.", "At a charge of −1 the defect can capture a hole from the valence-band top, which frees 0.38 eV. Its luminescence isn't settled, since its levels aren't, so these numbers are only for information. The atoms then move, by 1.2 amu^½ Å in mass-weighted distance, and give 0.11 eV to phonons, so the emission peaks at 0.27 eV. Of that relaxation, 0.07 eV is the correction for the cell's size, mostly for the ions' polarisation beyond it. The motion and its forces are only those within the cell. They relax too little within the cell for the phonons' energy to be told from noise, but by a classical estimate the band is 0.18 eV wide at half its height at 300 K. As it came, that energy is 19 meV, for a Huang–Rhys factor of 5.9, which is only for information. The two states' parabolas cross 0.16 eV up, which is the classical barrier to capture without light. Any error in HSE06's gap passes into these energies.", "At a charge of +1 at least one starting structure didn't settle, or rearranged the whole cell, and is left out.", "These further numbers aren't settled. Another state at a charge of +1 isn't counted, since the whole cell rearranged. If it is counted, then by r²SCAN's own states, at +1, 0, −1, −2 and −3, (+1/0) lies 0.09 eV above the valence-band top.", "The remaining notes are on the crystal's structure and ground state.", "In r²SCAN, a gap as narrow as this crystal's is often half the real one, or less."], "on_the_method": {"known_error": "This sort of defect wasn't checked systematically, but donors' levels deeper than 0.1 eV were 0.4 eV from measured ones on average, and anion vacancies' 0.6 eV; formation energies were 0.5 eV off for Schottky and Frenkel pairs, nearly all in halides, and a like calculation of neutral oxygen vacancies was 0.8 eV off."}}, "run_times": {"this_property": ["Our DFT code, r²SCAN single point (26 atoms, 16 k-points): 12 s on 4 vCPUs (Intel Xeon).", "Our DFT code, HSE06 single point with band energies (26 atoms, 3×3×3 k-mesh, bands at 1 k-point): 44 s on 32 vCPUs (AMD EPYC).", "Our DFT code, r²SCAN single point with band energies (26 atoms, 3×3×3 k-mesh, bands at 4 k-points): 25 s on 4 vCPUs (Intel Xeon).", "Our DFT code, r²SCAN DFPT permittivity and Born charges with their ground state (26 atoms, 16 k-points): 5.1 min on 16 vCPUs (AMD EPYC).", "Our DFT code, r²SCAN DFPT Γ-point phonons with their ground state (26 atoms, 16 k-points): 27 min on 16 vCPUs (Intel Xeon).", "pydefect, finite-size charge corrections, 17 runs: 1 to 3 s each on 4 vCPUs (AMD EPYC), summing to 34 s.", "Its runs, timed or not, include those on the perfect crystal, and any on an element, but not those behind its hull of competing phases."]}}